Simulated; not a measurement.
{"formula": "Y6VO12", "space_group": "R-3", "property": "Bader charges", "method": {"name": "r²SCAN, with Bader's analysis of the density", "program": "our DFT code", "known_error": "In our tests on over 100 crystals, our DFT code's and VASP's mean charges of an element differed by 0.01 e in the median, and by about 0.3 e at most, in perchlorates, where our DFT code's match a calculation with all the electrons."}, "notes": ["Sites are numbered by element in the order of the structure's list, and are given only where an element's atoms differ by 0.05 e or more.", "A Bader charge is not an oxidation state: in a salt it's usually smaller, and in an alloy it also counts how the atoms share the space.", "Our own script averages the atoms' charges, and gives any maximum of the density on a bond between two like atoms of a non-metal or metalloid to those atoms.", "Electrons between the atoms, as in an electride, count as an atom's unless the density has a maximum there.", "The remaining notes are on the crystal's structure and ground state.", "Without a U, r²SCAN can turn an insulating oxide or halide with moments into a metal.", "r²SCAN can give a metal moments that are too large, or that the real one lacks, and can choose the wrong order."], "structure": {"cell": {"a": 9.662, "c": 9.26}, "sites": [["Y", "18f", 0.0521, 0.2626, 0.6509], ["V", "3a", 0, 0, 0], ["O", "18f", 0.0377, 0.2252, 0.4023], ["O", "18f", 0.0424, 0.1847, 0.891]], "relaxed_in": "r²SCAN", "starting_structure": "a calculated one from the Alexandria database"}, "values": {"mean_charges_e": {"Y": 2.23, "V": 2.41, "O": -1.32}, "charges_of_unlike_sites_e": {"O1": -1.35, "O2": -1.29}, "mean_basin_volumes_Å3": {"Y": 12.3, "V": 6.4, "O": 14.1}}, "ground_state": {"method": "r²SCAN", "program": "our DFT code", "energy_above_hull_meV_per_atom": 99, "magnetic_order": "ferromagnetic"}, "notes_on_the_results": {"notes": ["The remaining notes are on the crystal's structure and ground state.", "The ground state's Fermi level lies about 0.1 eV below a gap of about 2.1 eV, with 1 hole between them for every 19 atoms."]}, "run_times": {"this_property": ["Our DFT code, r²SCAN single point with Bader charges (19 atoms, 325 k-points, spin-polarised): 30 s on 16 vCPUs (AMD EPYC)."]}}